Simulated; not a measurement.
{"film": "amorphous In–Ga–Zn oxide (In:Ga:Zn = 2:3:1)", "defect": "an oxygen vacancy", "method": "Plane-wave PAW DFT in VASP 6.6.1, with the potentials In_d, Ga_d_GW, Zn, O and H, at 450 eV, in a periodic amorphous cell of about 72 metal atoms, made self-consistent at the one k-point (¼, ¼, ¼). Each run begins with a rough one in PBEsol, which in a charged cell gives a BRMIX warning, as it starts from neutral atoms. Every run is a single point at a structure that r²SCAN relaxed in our DFT code, in a cell that a learned potential had quenched. A defect's structure is a minimum from a search about one site. It needn't be the lowest there, nor its charge the stable one. The cell has one defect for about 100 O, and a uniform background cancels any charge. Its O are matched to the perfect film's by the least movement, which also names any vacant site, and a distance from the defect is from the nearest of that site and its H. r²SCAN and LAK are meta-GGAs, and HSE06 is a screened hybrid. A hyperfine coupling, as ESR or ENDOR sees it, is between the cell's one unpaired electron and a nucleus, with the atoms at rest, scalar relativity and no spin–orbit coupling. It has an isotropic (Fermi contact) part and a dipolar one, and its principal values include both. The core's polarisation is included for O, and left out for the metals. The nuclear g-factors are 5.586 for ¹H, −0.758 for ¹⁷O, 1.231 for ¹¹⁵In, 1.344 for ⁶⁹Ga and 0.350 for ⁶⁷Zn, from PySCF's table. An atom's spin is that within its own sphere, so the atoms' spins add up to less than one, and H's small sphere holds only about 37% of a neutral H atom's. The spread is the share of the atoms over which the spin lies, by the participation ratio of their spins' sizes. The pattern's standard deviation is that in field of all the ESR lines together, resolved splittings included, from the couplings of all the cell's In, Ga and H, taken as those isotopes, over all directions, at a g of 2 and in a much greater field. It isn't one line's width, and where one nucleus gives most of it, ESR may see separate lines. In, Ga and Zn count as bonded to O within 2.65, 2.35 and 2.5 Å, and to H within 2.45, 2.2 and 2.25, and H to O within 1.3.", "film's_making": "The film is modelled by 8 cubic, periodic and stoichiometric cells of 174 atoms, with no surface and no hydrogen of their own. A learned potential cooled each from a melt, at 10 K/ps from 1,900 to 700 K, at no pressure. r²SCAN relaxed the cells to zero pressure, though a cube keeps a shear stress of about 1 GPa, and aged them: it put a vacancy (neutral, and +2) or a proton at each O, or a hydride beside each metal atom, relaxed, undid that and relaxed again, and kept any form that was over 0.04 eV lower with no O–O or metal–metal bond. A wider search can still find lower ones. A sputtered or ALD film isn't made so, and its structure may differ.", "known_errors": "Such a form is almost never the stable one, and many sites have none. Of about 2,100, 99% lay over the mean of the two neighbouring charges in HSE06, and a neutral H atom by 1.7 to 3.2 eV. In eight small radicals in r²SCAN, each element's largest principal values were on average within 3% of those of PySCF with all electrons. In another, whose spin lies in a p orbital of O, r²SCAN's isotropic part there was 50% too large, and HSE06's 4%. At a Zn with spin in its d shell, the core's term that is left out can exceed the isotropic coupling. In six defects' cells in r²SCAN, four k-points moved the largest isotropic coupling by at most 3%, though in three the gap closed, so a larger cell, which wasn't tried, might not hold the electron so. LAK's and HSE06's values are at r²SCAN's structure, and would differ at their own. No second code has repeated a film.", "lab_check": "Against the largest principal values at ten nuclei, of interstitial Zn in ZnSe, H in CaF₂, muonium in MgO and the radicals ZnH, GaO and InO, HSE06's median miss was 5%, with eight within 30%, which passes our bars of 15% and three quarters. r²SCAN's was 5%, and LAK's 6%. But the only Ga and In among them, in GaO and InO, were 46 and 68% too small in HSE06, 30 and 44% in r²SCAN, and 10 and 12% in LAK. We found no measured coupling of a vacancy, or in a film.", "series": "Hyperfine couplings: oxygen vacancies in amorphous In–Ga–Zn oxide (In:Ga:Zn = 2:3:1)", "cell": {"name": "cell 6, site 72", "atoms_with_no_defect": "In24 Ga36 Zn12 O102", "side_Å": 13.13, "film's_density_g/cm³": 5.81}, "charge": "+1", "metals_about_the_vacant_site_in_the_perfect_film": "InGa2", "atoms_within_4_Å_of_the_defect_or_described_below,_by_their_numbers_in_this_cell,_xyz_in_Å": "the vacant site: 0.00 0.00 0.00; Ga 54: -1.26 -0.85 0.96; In 16: 2.02 -0.92 0.61; O 85: 0.33 -1.60 1.83; Ga 46: -0.52 1.00 -2.31; O 116: -0.97 2.28 -1.09; O 78: 1.19 0.59 -2.70; O 114: -2.24 -2.00 -0.08; O 151: 2.28 -1.39 -1.39; O 149: -1.96 -0.08 -2.58; O 140: 3.24 0.82 0.24; O 142: -2.52 -0.29 2.20; Ga 47: -3.07 -0.82 -1.28; O 143: -3.47 0.80 -0.45; O 166: 1.54 3.21 -0.72; O 147: 0.31 1.06 3.50; O 159: 2.46 -0.29 2.73; Ga 42: 0.71 -0.79 3.65; Zn 60: 0.40 -3.55 2.04; In 9: -2.89 -4.10 1.07", "about_this_form": ["A wider search in r²SCAN has since found a lower form at this site and charge."], "electrons": "one more than O²⁻, OH⁻, H⁻ and H₂ need", "spin's_spread": {"r²SCAN": 0.03, "LAK": 0.032, "HSE06": 0.027}, "atom_with_the_most_spin_in_its_sphere": {"r²SCAN": "Ga 54", "LAK": "Ga 54", "HSE06": "Ga 54"}, "nuclei,_which_are_any_H_and_the_atoms_with_the_most_spin_or_contact_density": [{"nucleus": "⁶⁹Ga of atom 54", "neighbours": "O at 1.84, 1.85 and 1.96 Å; nearest metal Ga at 2.88 Å", "from_the_defect_Å": 1.8, "in_the_perfect_film": "O at 1.84, 1.84, 1.84 and 1.92 Å; nearest metal Ga at 2.93 Å", "moved_from_there_Å": 0.12, "spin_in_s,_p_and_d": {"r²SCAN": "0.126 0.101 0.004", "LAK": "0.128 0.097 0.002", "HSE06": "0.130 0.101 0.007"}, "isotropic_coupling_MHz": {"r²SCAN": 2474, "LAK": 2542, "HSE06": 2522}, "principal_values_MHz": {"r²SCAN": [2408, 2409, 2604], "LAK": [2472, 2473, 2679], "HSE06": [2454, 2456, 2656]}}, {"nucleus": "¹⁷O of atom 85", "neighbours_(and_how_many_O_each_metal_has)": "Ga at 1.96 Å (3 O), Zn at 1.97 Å (4 O), Ga at 2.03 Å (5 O), In at 2.19 Å (5 O)", "from_the_defect_Å": 2.45, "in_the_perfect_film": "Zn at 1.92 Å (4 O), Ga at 1.92 Å (4 O), Ga at 1.97 Å (5 O), In at 2.28 Å (6 O)", "moved_from_there_Å": 0.13, "spin_in_s,_p_and_d": {"r²SCAN": "0.017 0.063 0.000", "LAK": "0.016 0.070 0.000", "HSE06": "0.018 0.061 0.000"}, "isotropic_coupling_MHz": {"r²SCAN": -156, "LAK": -153, "HSE06": -164}, "principal_values_MHz": {"r²SCAN": [-143, -144, -182], "LAK": [-140, -140, -179], "HSE06": [-150, -151, -191]}}, {"nucleus": "¹⁷O of atom 114", "neighbours_(and_how_many_O_each_metal_has)": "Ga at 1.84 Å (3 O), Ga at 1.88 Å (4 O), In at 2.48 Å (6 O)", "from_the_defect_Å": 3.01, "in_the_perfect_film": "Ga at 1.84 Å (4 O), Ga at 1.90 Å (4 O), In at 2.43 Å (6 O)", "moved_from_there_Å": 0.04, "spin_in_s,_p_and_d": {"r²SCAN": "0.005 0.063 0.000", "LAK": "0.005 0.067 0.000", "HSE06": "0.006 0.062 0.000"}, "isotropic_coupling_MHz": {"r²SCAN": -46.2, "LAK": -48.2, "HSE06": -45.3}, "principal_values_MHz": {"r²SCAN": [-32.8, -33.3, -72.4], "LAK": [-35.4, -35.6, -73.6], "HSE06": [-31.8, -32.5, -71.5]}}, {"nucleus": "¹¹⁵In of atom 16", "neighbours": "O at 2.07, 2.07, 2.16, 2.19 and 2.26 Å; nearest metal Ga at 3.02 Å", "from_the_defect_Å": 2.3, "in_the_perfect_film": "O at 2.09, 2.12, 2.16, 2.18, 2.28 and 2.30 Å; nearest metal Ga at 3.06 Å", "moved_from_there_Å": 0.15, "spin_in_s,_p_and_d": {"r²SCAN": "0.012 0.008 0.003", "LAK": "0.011 0.006 0.003", "HSE06": "0.014 0.009 0.003"}, "isotropic_coupling_MHz": {"r²SCAN": 379, "LAK": 300, "HSE06": 391}, "principal_values_MHz": {"r²SCAN": [367, 369, 401], "LAK": [287, 289, 322], "HSE06": [378, 379, 416]}}, {"nucleus": "⁶⁷Zn of atom 60", "neighbours": "O at 1.94, 1.97, 1.97 and 2.03 Å; nearest metal Zn at 2.74 Å", "from_the_defect_Å": 4.12, "in_the_perfect_film": "O at 1.92, 1.96, 1.96 and 2.01 Å; nearest metal Zn at 2.72 Å", "moved_from_there_Å": 0.04, "spin_in_s,_p_and_d": {"r²SCAN": "0.007 0.005 0.000", "LAK": "0.006 0.004 0.000", "HSE06": "0.006 0.004 0.000"}, "isotropic_coupling_MHz": {"r²SCAN": 30.3, "LAK": 27.0, "HSE06": 27.2}, "principal_values_MHz": {"r²SCAN": [29.4, 29.5, 32.1], "LAK": [26.0, 26.1, 28.8], "HSE06": [26.3, 26.4, 28.9]}}, {"nucleus": "¹¹⁵In of atom 9", "neighbours": "O at 2.06, 2.10, 2.20, 2.20, 2.45 and 2.48 Å; nearest metal Ga at 3.01 Å", "from_the_defect_Å": 5.13, "in_the_perfect_film": "O at 2.07, 2.11, 2.20, 2.22, 2.43 and 2.43 Å; nearest metal Ga at 3.01 Å", "moved_from_there_Å": 0.02, "spin_in_s,_p_and_d": {"r²SCAN": "0.003 0.001 0.001", "LAK": "0.002 0.001 0.001", "HSE06": "0.002 0.001 0.001"}, "isotropic_coupling_MHz": {"r²SCAN": 77.4, "LAK": 59.0, "HSE06": 66.4}, "principal_values_MHz": {"r²SCAN": [75.2, 75.6, 81.3], "LAK": [56.8, 57.1, 63.1], "HSE06": [64.3, 64.6, 70.4]}}], "ESR_pattern's_standard_deviation_mT": {"whole": {"r²SCAN": 106.7, "LAK": 106.4, "HSE06": 108.8}, "without_the_nucleus_that_adds_most": {"r²SCAN": 40.1, "LAK": 31.7, "HSE06": 41.0}}, "run_times": ["r²SCAN single point with spin, and hyperfine couplings, in VASP (173 atoms): 1,488 s on 16 vCPUs (Intel Xeon).", "LAK single point with spin, and hyperfine couplings, in VASP (173 atoms): 1,602 s on 16 vCPUs (Intel Xeon).", "HSE06 single point with spin, and hyperfine couplings, in VASP (173 atoms): 4,211 s on 32 vCPUs (AMD EPYC)."]}